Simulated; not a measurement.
{"formula": "CsBr", "space_group": "Pm-3m", "property": "the elastic constants, and the bulk, shear and Young's moduli", "method": {"name": "small strains, starting from the crystal as relaxed in vdW-DF2", "program": "VASP 6.6.1", "run_in": "vdW-DF2", "as_run": ["VASP strained the relaxed crystal, in vdW-DF2."], "in_general": "The cell is strained slightly along each independent direction, its atoms are relaxed, and the elastic constants are read from the stresses, in the ground state's own method and magnetic order. The moduli are Hill's means for a dense polycrystal at 0 K. They say how a perfect crystal gives at first, and nothing of when it yields or breaks. Our DFT code, VASP or ABINIT gives the forces and stresses, and our own scripts fit the constants to them. Outside our DFT code they also relax the atoms, and they correct VASP's stress for its cutoff."}, "notes": ["VASP strained the relaxed crystal, in vdW-DF2."], "values": {"bulk_modulus_in_GPa": 15, "shear_modulus_in_GPa": 8, "Young's_modulus_in_GPa": 21}, "structure": {"cell": {"a": 4.408}, "sites": [["Cs", "1a", 0, 0, 0], ["Br", "1b", 0.5, 0.5, 0.5]], "relaxed_in": "vdW-DF2", "starting_structure": "a measured one from the Crystallography Open Database"}, "notes_on_the_results": {"notes": ["Elastic constants in GPa (atoms relaxed under strains of about 1%): C₁₁ = 29.5, C₁₂ = 8.4, C₄₄ = 7.3.", "A polycrystal, by Hill's mean: bulk modulus 15.4 GPa, shear modulus 8.5 GPa, Young's modulus 21.5 GPa, Poisson's ratio 0.27."]}, "run_times": {"this_calculation": ["The learned potential PET-OMat, finite-difference Hessian to precondition DFT's relaxation, 2 runs (2 atoms): 1 s each on 4 vCPUs (AMD EPYC).", "VASP, vdW-DF2 relaxation in a fixed cell for the elastic constants, 2 runs (2 atoms, 256 k-points, 1 step): 19 to 34 s each on 16 vCPUs (AMD EPYC).", "Together these used 14 vCPU-minutes."]}}